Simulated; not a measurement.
{"formula": "LaAsTe", "space_group": "Pnma", "property": "relaxed structure and formation energy", "method": {"name": "r²SCAN+rVV10", "program": "dft", "known_error": "On compounds with a large volume per atom in our tests, it missed measured formation enthalpies by 0.06 eV per atom and volumes by 1.7% on average. Its competing phases and elements may have used any of our builds. Put on one zero, their energies agreed within 0.13 meV per atom in nine of ten, but about one magnetic run in fifty ended in another state."}, "notes": ["A learned potential took the relaxation's first steps, and DFT finished it. No distortion of lower symmetry was looked for, except any that an order of spins or orbitals brings, so the crystal may be unstable against one.", "The values with spin–orbit coupling rest on a further run, with no atom moved. All the others leave it out.", "The hull is built from a list of measured and predicted phases of these elements, in the same method. Most of those were relaxed by a learned potential and then loosely by DFT, which in a few left the potential's cell as it was.", "The formation energy is relative to double hcp La, grey As and trigonal Te.", "Our list of phases has no other structure of this formula, so none was compared."], "caution": "Some of these results are doubtful; see the notes after them.", "structure": {"cell": {"a": 7.902, "b": 4.179, "c": 10.343}, "sites": [["La", "4c", 0.2233, 0.25, 0.1559], ["As", "4c", 0.0879, 0.25, 0.4615], ["Te", "4c", 0.0919, 0.25, 0.8491]], "relaxed_in": "r²SCAN+rVV10", "before_relaxation": {"source": "a measured one from the Crystallography Open Database", "space_group": "Pnma", "cell": {"a": 7.835, "b": 4.172, "c": 10.299}, "sites": [["La", "4c", 0.2222, 0.25, 0.1564], ["As", "4c", 0.0894, 0.25, 0.4615], ["Te", "4c", 0.0934, 0.25, 0.8498]]}}, "values": {"formation_energy_eV_per_atom": -1.522, "energy_above_hull_meV_per_atom": 0, "cohesive_energy_eV_per_atom": 4.79, "band_gap_eV": 0.22, "gap_is_direct": false, "least_direct_gap_eV": 0.27, "density_g_per_cm3": 6.64, "volume_Å3_per_atom": 28.46, "magnetic_order": "none", "formation_energy_with_spin_orbit_eV_per_atom": -1.52, "band_gap_with_spin_orbit_eV": 0.19, "least_direct_gap_with_spin_orbit_eV": 0.23, "dimensions_of_bonding": 3, "is_polar": false, "nearest_neighbours_Å": {"As–As": 2.63, "La–As": 3.13, "La–Te": 3.24}, "neighbours": {"La": "4 As (1 at 3.13, 2 at 3.26 and 1 at 3.34 Å) and 5 Te (2 at 3.24, 2 at 3.25 and 1 at 3.34 Å)", "As": "2 As at 2.63 Å (105° apart) and 4 La (1 at 3.13, 2 at 3.26 and 1 at 3.34 Å)", "Te": "5 La (2 at 3.24, 2 at 3.25 and 1 at 3.34 Å)"}, "lowest_mixture_of_other_formulas": [{"formula": "La2Te3", "space_group": "Pnma", "share_of_atoms": 0.556, "formation_energy_eV_per_atom": -1.885, "structure_is_by_analogy": true}, {"formula": "LaAs2", "space_group": "P2_1/c", "share_of_atoms": 0.333, "formation_energy_eV_per_atom": -1.253, "structure_is_from": "the Materials Project"}, {"formula": "As", "share_of_atoms": 0.111}], "energy_above_that_mixture_meV_per_atom": -58}, "measured": ["Measured at 153 K: a = 7.835 Å, b = 4.172 Å and c = 10.299 Å (Huang et al., Inorganic Chemistry, 2000; COD 4321149). The relaxed volume is 1.5% larger. In the measured cell, the relaxed fractional coordinates put every atom within 0.02 Å of its measured place.", "Measured: volume 28.05 Å³/atom (153 K, diffraction)."], "notes_on_the_results": {"notes": ["With a gap as narrow as this crystal's, r²SCAN+rVV10 can put the wrong valley lowest, as it does in Ge.", "Through its 4 As and 5 Te, La shares faces with 4 La, edges with 8 La, and corners with 4 La.", "The relaxed crystal is itself among the listed phases, one from the Materials Project, and the Materials Project or the COD lists a sample in its space group.", "No moments survive from a start with parallel spins.", "The band gap is indirect, from a point near k = (0.33, 0, 0) to the zone-boundary point k = (0.5, 0, 0.5). The least direct gap lies at the zone-boundary point k = (0.5, 0, 0.5). Here k is in the reciprocal axes of the conventional cell.", "Spin–orbit coupling changes the gap by at most a third, and on average narrows the direct gaps by under a third of the least one, so the bands are taken not to be inverted by it.", "In r²SCAN+rVV10, a gap as narrow as this crystal's is often half the real one, or less."]}, "run_times": {"relaxation_and_ground_state": ["r²SCAN+rVV10 single point, 4 runs (12 atoms): from 19 s (36 k-points) to 46 s (128 k-points) on 4 vCPUs (Intel Xeon), summing to 2.4 min.", "r²SCAN+rVV10 relaxation (12 atoms, 60 k-points, 6 steps): 7 s on 16 vCPUs (AMD EPYC).", "r²SCAN+rVV10 single point with band energies (12 atoms, 72 k-points, bands at 75 k-points): 15 s on 16 vCPUs (Intel Xeon).", "r²SCAN+rVV10 single point with band energies, 2 runs (12 atoms, 72 k-points, bands at 11 k-points): 20 to 36 s each on 4 vCPUs (Intel Xeon).", "r²SCAN+rVV10+SOC single point with band energies, 2 runs (12 atoms, 36 k-points): 16 s (bands at 13 k-points) and 23 s (with a search for the band edges over many further k-points) on 16 vCPUs (Intel Xeon).", "Together these used 30 vCPU-minutes."]}}